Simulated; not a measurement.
{"molecule": "InH3(OMe2)", "what": "The cross section and rate for the ionisation of (dimethyl ether)trihydridoindium by electrons, with its polarisability, in the gas", "formula": "C2H9InO", "ligands": {"OMe2": "dimethyl ether"}, "about": "Each species is calculated as one molecule in vacuum, in its lowest form found. Molecules are chosen to fill series, and some have never been made.", "series": ["The ions of MH3(OMe2), in the gas", "The ions of In(OMe2)X3, in the gas", "The ions of InH3L (L neutral), in the gas"], "method": {"structure": "The lowest form found of the neutral, a singlet, from starts that the learned potential OrbMol-v2 proposed. It was relaxed in ωB97X-D3(BJ), in PySCF.", "cross_section": "The binary-encounter-Bethe (BEB) model of Kim and Rudd (Phys. Rev. A 50, 3954), a formula with no fitted constant, on the binding and kinetic energies of Hartree–Fock orbitals from PySCF 2.15.1. Those are in def2-TZVP. The level with the largest share (99%) of the orbital that ωB97X-D3(BJ)'s ion lacks is moved to ωB97M-V's vertical ionisation energy, as is any that lies above that, and the others keep Hartree–Fock's energies, which are often too deep. The rates depend strongly on those levels, so they're rougher than the peak. It's the total over all the ions that a collision gives, but leaves out excitation followed by autoionisation. Orbitals of like energies are listed together. Atoms beyond Ne have that basis uncontracted, and SBKJC core potentials, after Huo and Kim (Chem. Phys. Lett. 319, 576). Ionisation from those cores is left out.", "on_G₀W₀'s_levels": "The same sum, on ωB97X-D3(BJ)'s orbitals in that basis, with their binding energies from PySCF's G₀W₀ (density-fitted, by analytic continuation), and with no level moved. Each estimates a band of the photoelectron spectrum, without spin–orbit coupling, though beyond about 20 eV a real band often breaks up into satellites. Levels that DFT puts deeper than 40 eV only keep DFT's energies, and are marked so. A level's make-up is Löwdin's, in the free atoms' orbitals.", "dipole_and_polarisability": "ωB97M-V without its VV10 term, in PySCF, with all electrons in x2c-TZVPPall and diffuse functions. The polarisability is the electronic part alone, from the dipole in small static fields."}, "checks_against_measurements": ["On 13 measured peak cross sections of main-group molecules (etchants, CO2 and halides of Si, Ga, Ge and Sn), BEB on Hartree–Fock's levels is off by a mean of 1.54 Å² (20.6%), and it misses the limits that were set beforehand (20% in values, 50% in their differences, and 85% of those with the right sign). Its mean signed error is -9.8%, and its largest is 3.71 Å². Its differences between related molecules are 38% off, and 10 of the 11 that are clearly not zero have the right sign. On those 13, BEB on G₀W₀'s levels is off by 22.7%, and misses the limits too. On 7 more (alcohols, oxides of nitrogen and C2H2), which are too few to judge, the two are off by 12.5% and 20.6%, or 16.1% and 19.5% with a rough value for SiMe4.", "The rates, and the cross sections away from the peak, aren't checked.", "On 240 measured photoelectron bands up to 20 eV, of 50 small closed-shell molecules with no metal (matched in order), G₀W₀ is off by a mean of 0.24 eV (1.6%) and at most 1.0 eV, which passes the limit of 3% that was set beforehand. On 58 measured first bands of closed shells, many with heavy atoms, G₀W₀ is off by a mean of 0.15 eV (1.3%) and at most 0.5 eV, which passes the limit of 3% that was set beforehand. Radicals' aren't checked.", "On 16 measured polarisabilities (of hydrides, halides, three metallocenes and OsO4), ωB97M-V is off by a mean of 0.31 Å³ (3.6%), which passes the limit of 6% that was set beforehand, as do its trends. It had no case like this one, so this counts as unchecked."], "vertical_ionisation_energy_eV": {"ωB97M-V": 9.76, "PBE0-D3(BJ)": 9.49, "r²SCAN-D4": 9.34, "B2GP-PLYP-D3(BJ)": 9.61, "CCSD(T)": 9.72}, "Hartree–Fock_orbitals_[binding_eV,kinetic_eV,electrons]": [[10.3, 18.2, 4, "moved to the ionisation energy"], [12.8, 48.3, 2], [13.8, 35.7, 2], [14.9, 31.4, 2], [15.3, 33.1, 2], [15.9, 28.1, 2], [18.4, 43.7, 2], [18.8, 37.2, 2], [19.3, 36.8, 2], [24.7, 43.7, 2], [27.0, 118.6, 10], [27.4, 52.1, 2], [38.7, 68.2, 2], [96.4, 89.6, 6], [143.7, 59.7, 2], [307.6, 436.0, 4], [561.0, 794.4, 2]], "BEB_cross_section_Å²": {"10 eV": 0.0874, "12 eV": 0.859, "15 eV": 2.08, "20 eV": 4.55, "30 eV": 8.26, "50 eV": 11.5, "70 eV": 12.3, "100 eV": 12.1, "200 eV": 9.86, "500 eV": 5.98, "1000 eV": 3.69}, "its_peak": {"eV": 77, "Å²": 12.4}, "BEB_rate_coefficient_for_Maxwellian_electrons_m³_per_s": {"kT = 2 eV": {"value": 3.9e-16, "with_the_methods'_highest_and_lowest_ionisation_energies": [3.9e-16, 5.1e-16]}, "kT = 3 eV": {"value": 2.9e-15, "with_the_methods'_highest_and_lowest_ionisation_energies": [2.9e-15, 3.5e-15]}, "kT = 5 eV": {"value": 1.7e-14, "with_the_methods'_highest_and_lowest_ionisation_energies": [1.7e-14, 1.9e-14]}, "kT = 10 eV": {"value": 8.6e-14, "with_the_methods'_highest_and_lowest_ionisation_energies": [8.6e-14, 9.1e-14]}}, "on_G₀W₀'s_levels": {"G₀W₀_levels_[binding_eV,kinetic_eV,electrons,make-up]": [[9.9, 19.3, 4, "66% H 1s, 29% In 5p"], [11.5, 54.3, 2, "62% O 2p, 24% H 1s"], [12.9, 45.5, 2, "37% O 2p, 28% H 1s"], [14.1, 24.1, 2, "40% H 1s, 35% In 5s"], [14.6, 33.3, 2, "55% C 2p, 36% H 1s"], [15.2, 28.7, 2, "60% C 2p, 37% H 1s"], [17.3, 44.9, 2, "40% C 2p, 36% O 2p"], [17.5, 34.8, 4, "42% C 2p, 31% O 2p"], [22.2, 46.0, 2, "35% H 1s, 33% C 2s"], [23.6, 118.7, 10, "97% In 4d"], [24.5, 43.7, 2, "46% C 2s, 27% H 1s"], [33.1, 68.4, 2, "61% O 2s"], [84.3, 89.9, 6, "100% In 4p", "DFT's"], [127.4, 60.5, 2, "99% In 4s", "DFT's"], [281.5, 435.6, 4, "99% C 1s", "DFT's"], [524.6, 793.8, 2, "100% O 1s", "DFT's"]], "BEB_cross_section_Å²": {"10 eV": 0.0247, "12 eV": 0.774, "15 eV": 2.16, "20 eV": 4.94, "30 eV": 9.09, "50 eV": 12.6, "70 eV": 13.5, "100 eV": 13.2, "200 eV": 10.7, "500 eV": 6.51, "1000 eV": 4.01}, "its_peak": {"eV": 76, "Å²": 13.5}, "BEB_rate_coefficient_for_Maxwellian_electrons_m³_per_s": {"kT = 2 eV": 3.8e-16, "kT = 3 eV": 2.9e-15, "kT = 5 eV": 1.8e-14, "kT = 10 eV": 9.3e-14}, "agreement": "Its first level, at 9.88 eV, is 1% above ωB97M-V's vertical ionisation energy without its spin–orbit shift. Its peak is 9% above that on Hartree–Fock's levels, and its rate at kT = 3 eV is 2% above theirs."}, "in_ωB97M-V": {"dipole_moment_D": 3.79, "mean_polarisability_Å³": 11.0}, "atoms_in_ωB97X-D3(BJ)_Å": "In 0.000 0.000 0.000; H 1.654 -0.376 -0.338; H -1.224 -1.129 -0.496; H -0.479 1.616 0.389; C -1.208 -0.563 2.912; O 0.018 -0.792 2.221; C 0.480 -2.135 2.340; H -2.010 -1.201 2.502; H -1.468 0.493 2.770; H -1.080 -0.773 3.987; H 1.427 -2.201 1.788; H 0.650 -2.383 3.401; H -0.252 -2.838 1.905", "run_times": ["ωB97X-D3(BJ) relaxations of a neutral species, with its vibrations, and its single points in four functionals and with spin–orbit coupling, and its ions at that structure, its Hartree–Fock orbitals and its dipole in small fields, in PySCF (13 atoms): 594 s on 4 vCPUs (AMD EPYC).", "ωB97X-D3(BJ) single points of a neutral and its cation, with the neutral's Hartree–Fock orbitals and G0W0 levels, in PySCF (13 atoms): 41 s on 4 vCPUs (Intel Xeon)."]}